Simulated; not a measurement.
{"formula": "Sr3Pd3Ga8", "space_group": "C2/m", "property": "Bader charges", "method": {"name": "r²SCAN, with Bader's analysis of the density", "program": "our DFT code", "known_error": "In our tests on over 100 crystals, our DFT code's and VASP's mean charges of an element differed by 0.01 e in the median, and by about 0.3 e at most, in perchlorates, where our DFT code's match a calculation with all the electrons."}, "notes": ["Sites are numbered by element in the order of the structure's list, and are given only where an element's atoms differ by 0.05 e or more.", "A Bader charge is not an oxidation state: in a salt it's usually smaller, and in an alloy it also counts how the atoms share the space.", "Our own script averages the atoms' charges, and gives any maximum of the density on a bond between two like atoms of a non-metal or metalloid to those atoms.", "Electrons between the atoms, as in an electride, count as an atom's unless the density has a maximum there."], "values": {"mean_charges_e": {"Sr": 1.32, "Pd": -0.93, "Ga": -0.15}, "charges_of_unlike_sites_e": {"Sr1": 1.37, "Sr2": 1.29, "Pd1": -0.88, "Pd2": -0.96, "Ga1": -0.32, "Ga2": 0.11, "Ga3": -0.42, "Ga4": 0.05}, "mean_basin_volumes_Å3": {"Sr": 17.7, "Pd": 23.0, "Ga": 19.4}}, "structure": {"cell": {"a": 16.056, "b": 4.476, "c": 9.231, "beta": 123.2}, "sites": [["Sr", "2a", 0, 0, 0], ["Sr", "4i", 0.2923, 0, 0.3045], ["Pd", "2c", 0, 0, 0.5], ["Pd", "4i", 0.3373, 0, 0.9972], ["Ga", "4i", 0.1357, 0, 0.421], ["Ga", "4i", 0.1413, 0, 0.8483], ["Ga", "4i", 0.3454, 0, 0.7182], ["Ga", "4i", 0.4946, 0, 0.3157]], "relaxed_in": "r²SCAN", "starting_structure": "a calculated one from the Alexandria database"}, "ground_state": {"method": "r²SCAN", "program": "our DFT code", "energy_above_hull_meV_per_atom": 92, "magnetic_order": "none"}, "run_times": {"this_property": ["Our DFT code, r²SCAN single point with Bader charges (14 atoms, 324 k-points): 31 s on 16 vCPUs (Intel Xeon)."]}}